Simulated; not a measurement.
{"material": "CrB on Si(001)", "family": "metallic compounds on silicon and germanium", "design": {"semiconductor": "Si", "face": "(001)", "contact": "CrB"}, "name": "CrB on Si(001)", "semiconductor": "Si", "semiconductor_face": "(001)", "contact": "CrB", "contact_structure": "relaxed from COD 9008948", "contact_space_group": "Cmcm", "spin": "none, so any magnetic order is left out", "terminating_element": null, "segregated_element": null, "method": "Periodic cells of alternating semiconductor and contact, each with two interfaces and its own orientation of the contact, which takes the strain. The learned potential PET-MAD chose each cell's endings and arrangement. Our DFT code then relaxed all but the semiconductor's middle in r²SCAN (PAW, 480 eV). A barrier joins r²SCAN's Fermi level to the bulk's HSE06 band edges through the electrostatic potential in that middle, with spin–orbit coupling in the valence edge. It and the interface energy are means of the cell's two interfaces. The interface energy is against the bulk semiconductor and the strained contact, whose strain energy is the learned potential's, at the chemical potentials given, which are in the middle of any range that is left free, and against the pure element for any added atoms. That with no reservoir has each cell at the potentials that favour it least, of those that the two crystals allow. A relaxation has settled once its forces are under 0.12 eV/Å and the next step promises under 0.03 eV, or once they are under 0.35 eV/Å and two steps have gained under 0.03 eV.", "check_against_measurements": {"summary": "This method failed its comparison with measurements on such contacts. Against published barriers of 12 compound contacts on Si and Ge, half of them sputtered nitrides and most with one reading, it was 0.30 eV off (root mean square). The difference between two contacts was 0.36 eV off, which is worse than the 0.26 eV of predicting none, and had the right sign in only 7 of 18 pairs that differ by 0.2 eV or more. Three of the nitrides, including the worst miss, had an amorphous layer at the interface, which the calculation lacks, but it fails without them too. SiGe and interface energies are unchecked. So these values are this method's, and aren't known to be a real contact's.", "properties": {}}, "notes": ["every interface is clean and at 0 K; the search lets the outer 3 to 4 Å of each crystal mix, which for a reactive metal can take up most or all of the contact, as that may be only 11 Å thick", "the search is short and can miss the lowest arrangement, and the barriers have no image lowering or band bending", "the k-mesh is shifted to leave out the zone's centre, so states at a band's very edge aren't sampled; a negative barrier means that the Fermi level lies in the band, and its size is rough", "VASP supplied the band edges' small steps from the k-mesh to the true extrema, and the spin–orbit shift"], "electron_barrier_eV": 0.61, "hole_barrier_eV": 0.51, "hse06_band_gap_eV": 1.12, "interface_energy_J_per_m2": 1.83, "interface_energy_with_no_reservoir_J_per_m2": 1.98, "values_are": "means over the cells", "cells_without_a_result": 0, "barrier_standard_error_eV": 0.09, "barrier_standard_error_is": "from the difference between a cell's two interfaces", "chemical_potentials_against_the_elements_eV": {"Si": 0.0, "Cr": -0.54, "B": -0.54}, "cells": [{"contact_face": "(001)", "contact_strains_percent": [-0.7, -1.3], "area_angstrom2": 88.8, "formula": "B77Cr80Si109", "electron_barrier_eV": 0.6, "hole_barrier_eV": 0.52, "interface_energy_J_per_m2": 1.84, "k_mesh": [4, 2, 1], "largest_force_eV_per_angstrom": 0.032, "relaxation_settled": true, "thickest_mixed_layer_angstrom": 0.0, "contact_atoms": 157, "contact_atoms_over_3.6_angstrom_from_the_semiconductors": 94, "structure_from_the_learned_potential": {"lattice_angstrom": [[7.693, 0.0, 0.0], [0.0, 11.539, 0.0], [1.588, -1.438, 38.072]], "species": ["Cr", "Cr", "Cr", "Cr", "Cr", "Cr", "B", "B", "Cr", "Cr", "B", "B", "B", "B", "B", "B", "Cr", "Cr", "Cr", "Cr", "Cr", "Cr", "Cr", "Cr", "B", "B", "B", "B", "B", "B", "B", "B", "Cr", "Cr", "B", "B", "Cr", "Cr", "B", "B", "B", "B", "Cr", "Cr", "Cr", "Cr", "Si", "Si", "Si", "Si", "Si", "Si", "Si", "Si", "Si", "Si", "Si", "Si", "Si", "Si", "Si", "Si", "Si", "Si", "Si", "Si", "Si", "Si", "Si", "Si", "Si", "Si", "Si", "Si", "Si", "Si", "Si", "Si", "Si", "Si", "Si", "Si", "Si", "Si", "Si", "Si", "Si", "Si", "Si", "Si", "Si", "Si", "Si", "Si", "Si", "Si", "Si", "Si", "Si", "Si", "Si", "Si", "Si", "Si", "Si", "Si", "Si", "Si", "Si", "Si", "Si", "Si", "Si", "Si", "Si", "Si", "Si", "Si", "Si", "Si", "Si", "Si", "Si", "Si", "Si", "Si", "Si", "Si", "Si", "Si", "Si", "Si", "Si", "Si", "Si", "Si", "Si", "Si", "Si", "Si", "Si", "Si", "Si", "Si", "Si", "Si", "Si", "Si", "Si", "Si", "Si", "Si", "Si", "Si", "Si", "Cr", "Cr", "Cr", "Cr", "Cr", "Cr", "Cr", "B", "B", "Cr", "B", "B", "B", "B", "B", "B", "B", "B", "B", "B", "B", "B", "B", "Cr", "Cr", "Cr", "Cr", "Cr", "Cr", "Cr", "Cr", "B", "B", "B", "B", "B", "B", "B", "Cr", "Cr", "Cr", "Cr", "Cr", "B", "Cr", "Cr", "Cr", "B", "B", "B", "B", "B", "B", "B", "B", "Cr", "Cr", "Cr", "Cr", "Cr", "Cr", "Cr", "Cr", "Cr", "Cr", "Cr", "Cr", "Cr", "Cr", "Cr", "Cr", "B", "B", "B", "B", "B", "B", "B", "B", "B", "B", "B", "B", "B", "B", "B", "B", "Cr", "Cr", "Cr", "Cr", "Cr", "Cr", "Cr", "Cr", "Cr", "Cr", "Cr", "Cr", "Cr", "Cr", "Cr", "Cr", "B", "B", "B", "B", "B", "B", "B", "B"], "cartesian_positions_angstrom": [[0.158, 5.058, -15.384], [4.004, 6.493, -15.384], [4.0, 9.382, -15.366], [0.154, 2.169, -15.366], [3.995, 3.609, -15.372], [0.149, 7.941, -15.372], [5.616, 5.054, -15.374], [1.769, 6.495, -15.373], [0.154, 10.821, -15.347], [4.0, 0.73, -15.347], [1.772, 0.732, -15.35], [5.618, 10.818, -15.349], [5.607, 2.165, -15.349], [1.761, 9.384, -15.349], [5.62, 7.942, -15.352], [1.774, 3.608, -15.352], [6.256, 3.616, -13.966], [2.409, 7.934, -13.965], [2.419, 5.057, -13.961], [6.266, 6.493, -13.962], [2.4, 10.83, -13.935], [6.246, 0.72, -13.934], [6.261, 9.374, -13.932], [2.415, 2.176, -13.932], [4.612, 5.02, -13.89], [0.765, 6.53, -13.888], [4.631, 7.941, -13.875], [0.784, 3.61, -13.874], [0.764, 0.727, -13.868], [4.61, 10.824, -13.866], [4.587, 2.208, -13.833], [0.74, 9.344, -13.833], [3.942, 6.467, -12.571], [0.096, 5.084, -12.569], [5.632, 5.177, -12.476], [1.786, 6.373, -12.474], [0.087, 2.168, -12.457], [3.934, 9.382, -12.457], [5.632, 10.692, -12.452], [1.786, 0.858, -12.454], [5.637, 2.209, -12.441], [1.79, 9.342, -12.441], [4.054, 0.75, -12.39], [0.209, 10.803, -12.391], [4.15, 3.686, -12.181], [0.303, 7.868, -12.18], [5.703, 7.894, -11.942], [1.857, 3.655, -11.943], [6.265, 0.62, -11.265], [2.417, 10.932, -11.263], [2.55, 7.784, -11.213], [6.396, 3.766, -11.213], [0.074, 6.053, -10.393], [3.923, 5.503, -10.394], [3.847, 2.11, -10.352], [7.696, 9.445, -10.353], [0.022, 2.097, -10.059], [3.867, 9.449, -10.058], [1.976, 5.761, -8.956], [5.822, 5.788, -8.952], [5.705, 1.964, -8.82], [1.86, 9.589, -8.819], [2.006, 1.947, -8.82], [5.853, 9.603, -8.82], [1.925, 3.89, -7.499], [5.772, 7.66, -7.496], [5.786, 3.915, -7.487], [1.939, 7.633, -7.49], [5.758, 11.55, -7.486], [1.912, 0.001, -7.485], [3.838, -0.007, -6.123], [3.853, 3.865, -6.132], [3.853, 7.688, -6.125], [-0.008, 0.008, -6.123], [0.008, 3.853, -6.125], [0.008, 7.675, -6.132], [3.846, 1.923, -4.76], [3.846, 5.77, -4.76], [3.846, 9.616, -4.76], [0.0, 1.923, -4.76], [0.0, 5.77, -4.76], [0.0, 9.616, -4.76], [5.77, 9.616, -3.4], [5.77, 1.923, -3.4], [5.77, 5.77, -3.4], [1.923, 9.616, -3.4], [1.923, 1.923, -3.4], [1.923, 5.77, -3.4], [5.77, 11.539, -2.04], [5.77, 3.846, -2.04], [5.77, 7.693, -2.04], [1.923, 11.539, -2.04], [1.923, 3.846, -2.04], [1.923, 7.693, -2.04], [0.0, 7.693, -0.68], [0.0, 0.0, -0.68], [0.0, 3.846, -0.68], [3.846, 7.693, -0.68], [3.846, 0.0, -0.68], [3.846, 3.846, -0.68], [0.0, 9.616, 0.68], [0.0, 1.923, 0.68], [0.0, 5.77, 0.68], [3.846, 9.616, 0.68], [3.846, 1.923, 0.68], [3.846, 5.77, 0.68], [1.923, 5.77, 2.04], [1.923, 9.616, 2.04], [1.923, 1.923, 2.04], [5.77, 5.77, 2.04], [5.77, 9.616, 2.04], [5.77, 1.923, 2.04], [1.923, 7.693, 3.4], [1.923, 11.539, 3.4], [1.923, 3.846, 3.4], [5.77, 7.693, 3.4], [5.77, 11.539, 3.4], [5.77, 3.846, 3.4], [3.846, 3.846, 4.76], [3.846, 7.693, 4.76], [3.846, 0.0, 4.76], [0.0, 3.846, 4.76], [0.0, 7.693, 4.76], [0.0, 0.0, 4.76], [3.857, 5.762, 6.152], [3.837, 9.615, 6.073], [3.846, 1.92, 6.152], [7.7, 5.776, 6.152], [7.694, 9.617, 6.149], [7.679, 1.924, 6.077], [1.859, 1.921, 7.455], [5.707, 9.606, 7.457], [1.975, 9.576, 7.474], [5.818, 1.945, 7.488], [1.936, 5.768, 7.535], [5.782, 5.765, 7.542], [1.914, -0.003, 8.818], [5.764, 11.523, 8.826], [1.844, 3.807, 8.846], [5.683, 7.723, 8.865], [1.957, 7.686, 8.939], [5.814, 3.844, 8.957], [3.823, 0.818, 10.002], [-0.012, 10.691, 10.007], [7.624, 8.273, 10.072], [3.718, 3.223, 10.119], [3.889, 7.858, 10.434], [0.102, 3.686, 10.456], [5.397, 4.922, 11.176], [1.66, 6.406, 11.292], [1.789, 9.406, 11.3], [5.619, 2.145, 11.319], [1.652, 0.8, 11.328], [5.51, 10.746, 11.337], [6.097, 6.893, 12.054], [3.862, 6.452, 12.402], [3.961, 9.329, 12.442], [0.101, 2.206, 12.45], [0.081, 5.058, 12.455], [3.95, 0.72, 12.454], [0.11, 10.826, 12.457], [0.247, 8.0, 12.503], [2.311, 4.948, 12.52], [2.329, 2.282, 12.523], [4.011, 3.583, 12.518], [6.194, 9.259, 12.542], [2.361, 10.848, 12.562], [2.358, 7.905, 12.565], [6.2, 0.697, 12.566], [6.185, 3.65, 12.574], [7.209, 6.513, 13.921], [3.353, 5.046, 13.94], [3.396, 7.915, 13.947], [3.364, 2.16, 13.95], [3.4, 10.825, 13.952], [7.229, 3.629, 13.949], [7.238, 0.726, 13.954], [7.231, 9.394, 13.964], [1.716, 3.616, 14.005], [5.564, 5.079, 14.016], [5.573, 2.165, 14.026], [1.734, 0.738, 14.028], [5.586, 10.813, 14.035], [1.719, 6.483, 14.033], [1.749, 9.394, 14.038], [5.568, 7.967, 14.075], [6.216, 6.5, 15.422], [6.204, 3.624, 15.43], [2.363, 2.175, 15.438], [2.37, 7.937, 15.438], [6.215, 0.726, 15.439], [2.362, 5.052, 15.437], [2.373, 10.833, 15.441], [0.127, 2.174, 15.435], [0.129, 5.064, 15.434], [3.98, 6.493, 15.438], [3.982, 9.382, 15.443], [3.975, 3.615, 15.441], [6.224, 9.392, 15.454], [0.137, 7.944, 15.45], [3.982, 0.731, 15.453], [0.141, 10.829, 15.458], [3.368, 7.94, 16.894], [7.212, 6.501, 16.888], [3.369, 10.827, 16.897], [7.218, 9.385, 16.902], [3.366, 2.174, 16.894], [7.213, 0.733, 16.895], [3.365, 5.055, 16.892], [7.21, 3.618, 16.887], [5.592, 7.941, 16.897], [1.743, 6.499, 16.894], [5.59, 10.829, 16.9], [1.746, 9.386, 16.895], [5.588, 2.175, 16.892], [1.743, 0.733, 16.897], [5.588, 5.062, 16.89], [1.739, 3.616, 16.892], [0.135, 7.943, 18.35], [3.98, 6.501, 18.346], [0.135, 10.829, 18.351], [3.981, 9.385, 18.35], [0.132, 2.174, 18.346], [3.98, 0.731, 18.348], [0.133, 5.059, 18.345], [3.98, 3.616, 18.345], [2.357, 7.943, 18.349], [6.203, 6.502, 18.346], [2.357, 10.828, 18.351], [6.203, 9.385, 18.352], [2.355, 2.173, 18.348], [6.203, 0.732, 18.35], [2.355, 5.059, 18.346], [6.201, 3.616, 18.344], [3.367, 7.945, 19.804], [7.213, 6.503, 19.8], [3.367, 10.827, 19.805], [7.214, 9.386, 19.806], [3.367, 2.171, 19.8], [7.213, 0.729, 19.804], [3.368, 5.06, 19.798], [7.214, 3.615, 19.797], [5.589, 7.946, 19.804], [1.744, 6.504, 19.802], [5.589, 10.828, 19.804], [1.743, 9.386, 19.804], [5.59, 2.172, 19.802], [1.742, 0.73, 19.804], [5.59, 5.06, 19.795], [1.743, 3.616, 19.796], [0.133, 7.945, 21.259], [3.981, 6.504, 21.257], [0.134, 10.826, 21.264], [3.98, 9.388, 21.264], [0.135, 2.171, 21.257], [3.979, 0.73, 21.258], [0.134, 5.062, 21.248], [3.98, 3.613, 21.248], [2.356, 7.948, 21.261], [6.204, 6.504, 21.256], [2.355, 10.825, 21.263], [6.201, 9.389, 21.264], [2.357, 2.171, 21.256], [6.202, 0.726, 21.261], [2.356, 5.06, 21.248], [6.202, 3.615, 21.247]]}, "structure_relaxed_in_r2scan": {"lattice_angstrom": [[7.693, 0.0, 0.0], [0.0, 11.539, 0.0], [1.582, -1.437, 38.138]], "species": ["Cr", "Cr", "Cr", "Cr", "Cr", "Cr", "B", "B", "Cr", "Cr", "B", "B", "B", "B", "B", "B", "Cr", "Cr", "Cr", "Cr", "Cr", "Cr", "Cr", "Cr", "B", "B", "B", "B", "B", "B", "B", "B", "Cr", "Cr", "B", "B", "Cr", "Cr", "B", "B", "B", "B", "Cr", "Cr", "Cr", "Cr", "Si", "Si", "Si", "Si", "Si", "Si", "Si", "Si", "Si", "Si", "Si", "Si", "Si", "Si", "Si", "Si", "Si", "Si", "Si", "Si", "Si", "Si", "Si", "Si", "Si", "Si", "Si", "Si", "Si", "Si", "Si", "Si", "Si", "Si", "Si", "Si", "Si", "Si", "Si", "Si", "Si", "Si", "Si", "Si", "Si", "Si", "Si", "Si", "Si", "Si", "Si", "Si", "Si", "Si", "Si", "Si", "Si", "Si", "Si", "Si", "Si", "Si", "Si", "Si", "Si", "Si", "Si", "Si", "Si", "Si", "Si", "Si", "Si", "Si", "Si", "Si", "Si", "Si", "Si", "Si", "Si", "Si", "Si", "Si", "Si", "Si", "Si", "Si", "Si", "Si", "Si", "Si", "Si", "Si", "Si", "Si", "Si", "Si", "Si", "Si", "Si", "Si", "Si", "Si", "Si", "Si", "Si", "Si", "Si", "Cr", "Cr", "Cr", "Cr", "Cr", "Cr", "Cr", "B", "B", "Cr", "B", "B", "B", "B", "B", "B", "B", "B", "B", "B", "B", "B", "B", "Cr", "Cr", "Cr", "Cr", "Cr", "Cr", "Cr", "Cr", "B", "B", "B", "B", "B", "B", "B", "Cr", "Cr", "Cr", "Cr", "Cr", "B", "Cr", "Cr", "Cr", "B", "B", "B", "B", "B", "B", "B", "B", "Cr", "Cr", "Cr", "Cr", "Cr", "Cr", "Cr", "Cr", "Cr", "Cr", "Cr", "Cr", "Cr", "Cr", "Cr", "Cr", "B", "B", "B", "B", "B", "B", "B", "B", "B", "B", "B", "B", "B", "B", "B", "B", "Cr", "Cr", "Cr", "Cr", "Cr", "Cr", "Cr", "Cr", "Cr", "Cr", "Cr", "Cr", "Cr", "Cr", "Cr", "Cr", "B", "B", "B", "B", "B", "B", "B", "B"], "cartesian_positions_angstrom": [[0.169, 5.056, -15.395], [4.015, 6.491, -15.395], [4.013, 9.378, -15.381], [0.167, 2.169, -15.382], [4.014, 3.609, -15.404], [0.168, 7.939, -15.406], [5.622, 5.055, -15.401], [1.775, 6.492, -15.401], [0.171, 10.821, -15.362], [4.016, 0.726, -15.365], [1.782, 0.737, -15.378], [5.628, 10.809, -15.378], [5.616, 2.164, -15.379], [1.769, 9.384, -15.379], [5.629, 7.944, -15.384], [1.782, 3.604, -15.385], [6.264, 3.614, -13.997], [2.416, 7.934, -13.996], [2.426, 5.057, -14.002], [6.273, 6.49, -14.002], [2.414, 10.821, -13.979], [6.261, 0.724, -13.978], [6.268, 9.373, -13.968], [2.422, 2.176, -13.968], [4.621, 5.007, -13.903], [0.774, 6.541, -13.903], [4.645, 7.94, -13.891], [0.799, 3.607, -13.891], [0.783, 0.73, -13.882], [4.629, 10.818, -13.882], [4.599, 2.208, -13.848], [0.753, 9.339, -13.847], [3.95, 6.467, -12.606], [0.104, 5.08, -12.606], [5.634, 5.183, -12.497], [1.787, 6.365, -12.498], [0.109, 2.181, -12.485], [3.956, 9.366, -12.486], [5.662, 10.692, -12.481], [1.816, 0.857, -12.481], [5.65, 2.216, -12.461], [1.803, 9.331, -12.46], [4.073, 0.744, -12.405], [0.228, 10.804, -12.402], [4.17, 3.679, -12.17], [0.322, 7.869, -12.17], [5.734, 7.874, -11.974], [1.888, 3.67, -11.974], [6.292, 0.619, -11.305], [2.446, 10.929, -11.305], [2.562, 7.752, -11.224], [6.41, 3.795, -11.224], [0.091, 6.052, -10.389], [3.937, 5.493, -10.389], [3.854, 2.06, -10.35], [7.7, 9.486, -10.348], [-0.004, 2.139, -10.048], [3.84, 9.406, -10.048], [1.98, 5.766, -8.955], [5.827, 5.777, -8.956], [5.666, 1.946, -8.801], [1.818, 9.596, -8.8], [1.992, 1.935, -8.823], [5.838, 9.606, -8.823], [1.927, 3.885, -7.502], [5.773, 7.657, -7.501], [5.782, 3.902, -7.484], [1.936, 7.64, -7.483], [5.743, 11.541, -7.474], [1.897, 0.0, -7.473], [3.826, -0.008, -6.114], [3.852, 3.866, -6.127], [3.854, 7.689, -6.124], [-0.021, 0.009, -6.114], [0.007, 3.851, -6.124], [0.006, 7.674, -6.127], [3.846, 1.923, -4.76], [3.846, 5.77, -4.76], [3.846, 9.616, -4.76], [0.0, 1.923, -4.76], [0.0, 5.77, -4.76], [0.0, 9.616, -4.76], [5.77, 9.616, -3.4], [5.77, 1.923, -3.4], [5.77, 5.77, -3.4], [1.923, 9.616, -3.4], [1.923, 1.923, -3.4], [1.923, 5.77, -3.4], [5.77, 11.539, -2.04], [5.77, 3.846, -2.04], [5.77, 7.693, -2.04], [1.923, 11.539, -2.04], [1.923, 3.846, -2.04], [1.923, 7.693, -2.04], [0.0, 7.693, -0.68], [0.0, 0.0, -0.68], [0.0, 3.846, -0.68], [3.846, 7.693, -0.68], [3.846, 0.0, -0.68], [3.846, 3.846, -0.68], [0.0, 9.616, 0.68], [0.0, 1.923, 0.68], [0.0, 5.77, 0.68], [3.846, 9.616, 0.68], [3.846, 1.923, 0.68], [3.846, 5.77, 0.68], [1.923, 5.77, 2.04], [1.923, 9.616, 2.04], [1.923, 1.923, 2.04], [5.77, 5.77, 2.04], [5.77, 9.616, 2.04], [5.77, 1.923, 2.04], [1.923, 7.693, 3.4], [1.923, 11.539, 3.4], [1.923, 3.846, 3.4], [5.77, 7.693, 3.4], [5.77, 11.539, 3.4], [5.77, 3.846, 3.4], [3.846, 3.846, 4.76], [3.846, 7.693, 4.76], [3.846, 0.0, 4.76], [0.0, 3.846, 4.76], [0.0, 7.693, 4.76], [0.0, 0.0, 4.76], [3.844, 5.759, 6.145], [3.826, 9.617, 6.066], [3.833, 1.92, 6.14], [7.682, 5.779, 6.141], [7.675, 9.619, 6.135], [7.672, 1.924, 6.075], [1.855, 1.919, 7.452], [5.695, 9.617, 7.448], [1.95, 9.578, 7.445], [5.798, 1.957, 7.467], [1.913, 5.778, 7.512], [5.764, 5.754, 7.531], [1.894, -0.021, 8.81], [5.744, 11.545, 8.815], [1.824, 3.825, 8.827], [5.647, 7.719, 8.836], [1.913, 7.703, 8.901], [5.788, 3.832, 8.945], [3.809, 0.853, 10.015], [-0.028, 10.664, 10.02], [7.593, 8.274, 10.075], [3.698, 3.241, 10.125], [3.841, 7.851, 10.42], [0.083, 3.686, 10.464], [5.453, 4.949, 11.231], [1.692, 6.383, 11.336], [1.81, 9.406, 11.321], [5.634, 2.145, 11.346], [1.693, 0.82, 11.365], [5.55, 10.715, 11.372], [6.095, 6.947, 12.086], [3.88, 6.444, 12.402], [3.979, 9.322, 12.438], [0.119, 2.201, 12.456], [0.106, 5.062, 12.475], [3.978, 0.708, 12.467], [0.132, 10.832, 12.469], [0.27, 8.002, 12.504], [2.326, 4.927, 12.547], [2.352, 2.305, 12.538], [4.038, 3.583, 12.531], [6.211, 9.242, 12.573], [2.377, 10.843, 12.589], [2.374, 7.905, 12.596], [6.215, 0.694, 12.592], [6.206, 3.644, 12.613], [7.223, 6.521, 13.93], [3.379, 5.048, 13.957], [3.416, 7.921, 13.973], [3.39, 2.158, 13.963], [3.42, 10.82, 13.97], [7.251, 3.617, 13.975], [7.257, 0.722, 13.972], [7.258, 9.395, 13.979], [1.736, 3.614, 14.056], [5.593, 5.076, 14.06], [5.599, 2.164, 14.072], [1.762, 0.733, 14.077], [5.611, 10.811, 14.085], [1.742, 6.487, 14.078], [1.774, 9.392, 14.084], [5.589, 7.971, 14.129], [6.238, 6.501, 15.456], [6.224, 3.622, 15.464], [2.388, 2.175, 15.467], [2.395, 7.938, 15.471], [6.238, 0.723, 15.473], [2.386, 5.05, 15.471], [2.397, 10.833, 15.473], [0.14, 2.175, 15.472], [0.139, 5.062, 15.453], [3.992, 6.492, 15.476], [3.997, 9.382, 15.489], [3.989, 3.616, 15.456], [6.249, 9.391, 15.485], [0.157, 7.942, 15.477], [3.998, 0.734, 15.491], [0.158, 10.824, 15.495], [3.377, 7.938, 16.933], [7.223, 6.499, 16.924], [3.378, 10.83, 16.935], [7.231, 9.383, 16.938], [3.375, 2.177, 16.927], [7.223, 0.733, 16.932], [3.376, 5.05, 16.927], [7.224, 3.62, 16.922], [5.606, 7.943, 16.914], [1.753, 6.496, 16.911], [5.603, 10.827, 16.912], [1.759, 9.386, 16.916], [5.599, 2.174, 16.914], [1.756, 0.733, 16.909], [5.6, 5.059, 16.912], [1.755, 3.616, 16.916], [0.148, 7.943, 18.389], [3.992, 6.5, 18.374], [0.147, 10.828, 18.379], [3.993, 9.384, 18.381], [0.144, 2.174, 18.372], [3.994, 0.73, 18.383], [0.147, 5.06, 18.376], [3.995, 3.611, 18.382], [2.37, 7.94, 18.382], [6.215, 6.501, 18.378], [2.368, 10.829, 18.382], [6.218, 9.386, 18.384], [2.369, 2.169, 18.379], [6.215, 0.731, 18.382], [2.37, 5.059, 18.377], [6.217, 3.617, 18.376], [3.378, 7.945, 19.845], [7.221, 6.502, 19.84], [3.371, 10.826, 19.845], [7.219, 9.389, 19.847], [3.374, 2.168, 19.84], [7.225, 0.726, 19.844], [3.38, 5.06, 19.835], [7.225, 3.615, 19.834], [5.598, 7.947, 19.844], [1.757, 6.5, 19.847], [5.598, 10.827, 19.843], [1.753, 9.386, 19.842], [5.603, 2.172, 19.846], [1.751, 0.727, 19.848], [5.6, 5.059, 19.836], [1.753, 3.616, 19.831], [0.141, 7.944, 21.302], [3.994, 6.503, 21.304], [0.14, 10.822, 21.318], [3.988, 9.39, 21.312], [0.146, 2.171, 21.301], [3.989, 0.728, 21.303], [0.144, 5.059, 21.296], [3.99, 3.615, 21.293], [2.369, 7.951, 21.298], [6.215, 6.501, 21.293], [2.363, 10.827, 21.303], [6.21, 9.385, 21.303], [2.368, 2.173, 21.293], [6.217, 0.721, 21.298], [2.371, 5.053, 21.283], [6.217, 3.62, 21.283]]}}, {"contact_face": "(010)", "contact_strains_percent": [-1.2, -1.3], "area_angstrom2": 74.0, "formula": "B72Cr73Si76", "electron_barrier_eV": 0.52, "hole_barrier_eV": 0.6, "interface_energy_J_per_m2": 2.01, "rough_electron_barriers_at_the_semiconductors_upper_and_lower_faces_from_the_field_in_its_middle_eV": [0.79, 0.26], "depth_of_the_deepest_atom_whose_bonding_differs_from_the_bulks_angstrom": 6.8, "k_mesh": [4, 4, 1], "largest_force_eV_per_angstrom": 0.093, "relaxation_settled": true, "thickest_mixed_layer_angstrom": 0.8, "contact_atoms": 145, "contact_atoms_over_3.6_angstrom_from_the_semiconductors": 90, "structure_from_the_learned_potential": {"lattice_angstrom": [[3.846, 7.693, 0.0], [-7.693, 3.846, 0.0], [1.807, -3.114, 35.25]], "species": ["Cr", "Cr", "Cr", "Cr", "Cr", "Cr", "Cr", "Cr", "Cr", "B", "B", "B", "B", "B", "B", "B", "B", "B", "B", "B", "B", "B", "B", "B", "B", "B", "B", "Cr", "Cr", "Cr", "Cr", "Cr", "Cr", "Cr", "Cr", "Cr", "Si", "Si", "Si", "Si", "Si", "Si", "Si", "Si", "Cr", "Si", "Si", "Si", "Si", "Si", "Si", "Si", "Si", "Si", "Si", "Si", "Si", "Si", "Si", "Si", "Si", "Si", "Si", "Si", "Si", "Si", "Si", "Si", "Si", "Si", "Si", "Si", "Si", "Si", "Si", "Si", "Si", "Si", "Si", "Si", "Si", "Si", "Si", "Si", "Si", "Si", "Si", "Si", "Si", "Si", "Si", "Si", "Si", "Si", "Si", "Si", "Si", "Si", "Si", "Si", "Si", "Si", "Si", "Si", "Si", "Si", "Si", "Si", "Si", "Si", "Si", "Si", "Si", "Cr", "Cr", "Cr", "Cr", "Cr", "Cr", "Cr", "Cr", "Cr", "B", "B", "B", "B", "B", "B", "B", "B", "B", "B", "B", "B", "B", "B", "B", "B", "B", "B", "Cr", "Cr", "Cr", "Cr", "Cr", "Cr", "Cr", "Cr", "Cr", "Cr", "Cr", "Cr", "Cr", "Cr", "Cr", "Cr", "Cr", "Cr", "B", "B", "B", "B", "B", "B", "B", "B", "B", "B", "B", "B", "B", "B", "B", "B", "B", "B", "Cr", "Cr", "Cr", "Cr", "Cr", "Cr", "Cr", "Cr", "Cr", "Cr", "Cr", "Cr", "Cr", "Cr", "Cr", "Cr", "Cr", "Cr", "B", "B", "B", "B", "B", "B", "B", "B", "B", "B", "B", "B", "B", "B", "B", "B", "B", "B", "Cr", "Cr", "Cr", "Cr", "Cr", "Cr", "Cr", "Cr", "Cr"], "cartesian_positions_angstrom": [[-4.007, 5.274, -12.455], [1.121, 2.721, -12.466], [-1.43, 10.432, -12.452], [-1.44, 3.998, -12.444], [-0.152, 6.563, -12.482], [-2.725, 7.863, -12.483], [1.144, 9.152, -12.447], [2.416, 5.299, -12.481], [3.694, 7.87, -12.445], [-2.087, 5.919, -11.85], [-3.351, 3.367, -11.783], [-5.932, 4.64, -11.79], [-0.793, 8.505, -11.861], [-4.648, 7.216, -11.859], [0.493, 4.648, -11.849], [-0.805, 2.084, -11.778], [-3.356, 9.798, -11.826], [1.788, 7.227, -11.831], [-5.29, 5.93, -10.87], [-2.722, 4.648, -10.806], [-1.447, 7.219, -10.915], [-0.141, 9.771, -10.832], [-2.724, 11.062, -10.79], [-4.004, 8.514, -10.877], [-0.15, 3.379, -10.851], [1.144, 5.929, -10.871], [2.404, 8.504, -10.757], [0.472, 7.814, -10.246], [0.487, 1.476, -10.129], [-2.041, 2.771, -10.002], [-4.63, 3.994, -10.082], [1.787, 4.027, -10.176], [-3.386, 6.597, -10.199], [-0.775, 5.306, -10.153], [-2.08, 9.11, -10.191], [3.052, 6.564, -10.158], [-5.295, 5.939, -8.729], [-1.487, 7.099, -8.804], [-2.768, 4.791, -8.625], [-3.456, 11.453, -8.368], [-4.02, 8.458, -8.694], [1.12, 5.987, -8.683], [0.025, 9.494, -8.738], [0.007, 3.48, -8.698], [1.954, 8.143, -8.055], [-1.906, 2.694, -7.341], [-1.525, 10.628, -7.472], [-5.647, 6.391, -6.476], [-1.62, 8.278, -6.848], [0.517, 7.711, -6.082], [-3.664, 3.817, -6.137], [-3.81, 7.835, -6.227], [-8.31, 3.879, -6.074], [0.042, 3.803, -6.212], [0.0, 9.616, -4.76], [-3.846, 5.77, -4.76], [-3.846, 9.616, -4.76], [0.0, 1.923, -4.76], [0.0, 5.77, -4.76], [1.923, 5.77, -3.4], [-1.923, 1.923, -3.4], [-1.923, 5.77, -3.4], [-1.923, 9.616, -3.4], [-5.77, 5.77, -3.4], [1.923, 7.693, -2.04], [-1.923, 3.846, -2.04], [-1.923, 7.693, -2.04], [-5.77, 3.846, -2.04], [-5.77, 7.693, -2.04], [-3.846, 7.693, -0.68], [-7.693, 3.846, -0.68], [0.0, 3.846, -0.68], [0.0, 7.693, -0.68], [-3.846, 3.846, -0.68], [-3.846, 9.616, 0.68], [0.0, 1.923, 0.68], [0.0, 5.77, 0.68], [0.0, 9.616, 0.68], [-3.846, 5.77, 0.68], [-1.923, 5.77, 2.04], [-1.923, 9.616, 2.04], [-5.77, 5.77, 2.04], [1.923, 5.77, 2.04], [-1.923, 1.923, 2.04], [-1.923, 7.693, 3.4], [-5.77, 3.846, 3.4], [-5.77, 7.693, 3.4], [1.923, 7.693, 3.4], [-1.923, 3.846, 3.4], [0.0, 3.846, 4.76], [0.0, 7.693, 4.76], [-3.846, 3.846, 4.76], [-3.846, 7.693, 4.76], [-3.846, 11.539, 4.76], [-0.07, 5.746, 6.14], [0.016, 9.671, 6.137], [-3.835, 5.752, 6.159], [-3.806, 9.624, 6.104], [-0.029, 1.897, 6.131], [-1.909, 10.347, 7.329], [-5.782, 5.128, 7.378], [1.94, 5.721, 7.368], [-1.938, 1.981, 7.566], [-1.948, 5.707, 7.658], [1.767, 7.633, 8.726], [-1.748, 3.681, 9.294], [-2.691, 7.232, 9.476], [-4.163, 4.739, 9.54], [-5.413, 8.573, 9.502], [-0.296, 6.096, 9.549], [-3.831, 11.075, 9.561], [-6.538, 5.947, 9.525], [-1.496, 9.814, 9.572], [0.342, 4.106, 10.897], [-0.876, 1.525, 11.0], [-4.742, 6.667, 11.001], [-3.475, 9.214, 11.004], [1.661, 6.691, 11.012], [-0.94, 7.944, 11.044], [-2.21, 5.389, 11.092], [-3.498, 2.864, 11.031], [-6.018, 4.094, 11.093], [1.005, 8.608, 11.637], [-1.553, 3.448, 11.652], [-0.264, 6.029, 11.685], [-4.112, 11.152, 11.692], [2.281, 4.755, 11.69], [-6.684, 6.026, 11.698], [-2.833, 7.302, 11.718], [-4.109, 4.746, 11.72], [-1.543, 9.868, 11.749], [-2.19, 2.176, 12.642], [-0.903, 4.732, 12.663], [1.644, 3.468, 12.656], [0.381, 7.317, 12.664], [-4.76, 9.872, 12.675], [0.361, 0.903, 12.681], [-2.191, 8.582, 12.699], [-3.479, 6.031, 12.711], [-4.741, 3.46, 12.715], [-0.27, 2.826, 13.302], [1.007, 5.376, 13.304], [2.291, 7.953, 13.311], [-4.125, 7.953, 13.321], [-1.54, 6.665, 13.329], [-2.823, 4.096, 13.329], [-5.4, 5.398, 13.328], [-2.841, 10.507, 13.332], [-0.258, 9.23, 13.333], [-6.04, 7.309, 14.951], [-3.473, 6.026, 14.961], [-0.908, 4.742, 14.95], [-7.322, 4.745, 14.952], [-4.756, 3.462, 14.962], [-2.19, 2.178, 14.948], [-4.759, 9.872, 14.951], [-2.192, 8.588, 14.96], [0.376, 7.307, 14.95], [-5.399, 5.385, 15.585], [-2.832, 4.101, 15.587], [-0.269, 2.82, 15.579], [-2.836, 10.513, 15.585], [-0.267, 9.229, 15.586], [2.296, 7.948, 15.581], [-4.118, 7.949, 15.584], [-1.549, 6.665, 15.586], [1.012, 5.384, 15.579], [-4.758, 6.668, 16.607], [-2.191, 5.384, 16.608], [0.372, 4.102, 16.603], [-6.041, 4.103, 16.607], [-3.473, 2.819, 16.607], [-0.91, 1.538, 16.603], [-3.477, 9.231, 16.607], [-0.908, 7.948, 16.608], [1.654, 6.666, 16.604], [-4.116, 4.744, 17.236], [-1.55, 3.46, 17.234], [-6.682, 6.027, 17.234], [-1.552, 9.872, 17.236], [1.014, 8.589, 17.234], [-4.118, 11.155, 17.235], [-2.834, 7.309, 17.236], [-0.268, 6.026, 17.234], [-5.4, 8.591, 17.234], [-4.757, 6.667, 18.872], [-2.192, 5.385, 18.872], [0.372, 4.102, 18.871], [-6.041, 4.1, 18.873], [-3.476, 2.817, 18.873], [-0.911, 1.535, 18.873], [-3.474, 9.232, 18.874], [-0.909, 7.95, 18.874], [1.656, 6.668, 18.873], [-4.117, 4.742, 19.498], [-1.553, 3.459, 19.498], [-6.682, 6.023, 19.5], [-1.553, 9.871, 19.504], [1.012, 8.588, 19.503], [-4.116, 11.153, 19.505], [-2.834, 7.309, 19.502], [-0.269, 6.026, 19.5], [-5.397, 8.59, 19.501], [-3.475, 6.026, 20.52], [-0.911, 4.743, 20.518], [-6.04, 7.307, 20.519], [-4.758, 3.46, 20.522], [-2.194, 2.177, 20.525], [-7.322, 4.741, 20.528], [-2.193, 8.591, 20.528], [0.372, 7.308, 20.526], [-4.757, 9.873, 20.528], [-2.835, 4.1, 21.146], [-0.273, 2.818, 21.148], [-5.399, 5.381, 21.148], [-0.272, 9.23, 21.16], [2.294, 7.948, 21.162], [-2.835, 10.512, 21.162], [-1.55, 6.672, 21.154], [1.014, 5.386, 21.148], [-4.115, 7.952, 21.154]]}, "structure_relaxed_in_r2scan": {"lattice_angstrom": [[3.846, 7.693, 0.0], [-7.693, 3.846, 0.0], [1.835, -3.158, 35.324]], "species": ["Cr", "Cr", "Cr", "Cr", "Cr", "Cr", "Cr", "Cr", "Cr", "B", "B", "B", "B", "B", "B", "B", "B", "B", "B", "B", "B", "B", "B", "B", "B", "B", "B", "Cr", "Cr", "Cr", "Cr", "Cr", "Cr", "Cr", "Cr", "Cr", "Si", "Si", "Si", "Si", "Si", "Si", "Si", "Si", "Cr", "Si", "Si", "Si", "Si", "Si", "Si", "Si", "Si", "Si", "Si", "Si", "Si", "Si", "Si", "Si", "Si", "Si", "Si", "Si", "Si", "Si", "Si", "Si", "Si", "Si", "Si", "Si", "Si", "Si", "Si", "Si", "Si", "Si", "Si", "Si", "Si", "Si", "Si", "Si", "Si", "Si", "Si", "Si", "Si", "Si", "Si", "Si", "Si", "Si", "Si", "Si", "Si", "Si", "Si", "Si", "Si", "Si", "Si", "Si", "Si", "Si", "Si", "Si", "Si", "Si", "Si", "Si", "Si", "Cr", "Cr", "Cr", "Cr", "Cr", "Cr", "Cr", "Cr", "Cr", "B", "B", "B", "B", "B", "B", "B", "B", "B", "B", "B", "B", "B", "B", "B", "B", "B", "B", "Cr", "Cr", "Cr", "Cr", "Cr", "Cr", "Cr", "Cr", "Cr", "Cr", "Cr", "Cr", "Cr", "Cr", "Cr", "Cr", "Cr", "Cr", "B", "B", "B", "B", "B", "B", "B", "B", "B", "B", "B", "B", "B", "B", "B", "B", "B", "B", "Cr", "Cr", "Cr", "Cr", "Cr", "Cr", "Cr", "Cr", "Cr", "Cr", "Cr", "Cr", "Cr", "Cr", "Cr", "Cr", "Cr", "Cr", "B", "B", "B", "B", "B", "B", "B", "B", "B", "B", "B", "B", "B", "B", "B", "B", "B", "B", "Cr", "Cr", "Cr", "Cr", "Cr", "Cr", "Cr", "Cr", "Cr"], "cartesian_positions_angstrom": [[-4.02, 5.309, -12.512], [1.105, 2.756, -12.514], [-1.442, 10.467, -12.504], [-1.458, 4.027, -12.485], [-0.169, 6.597, -12.529], [-2.735, 7.896, -12.542], [1.13, 9.186, -12.489], [2.398, 5.334, -12.524], [3.675, 7.9, -12.485], [-2.096, 5.952, -11.888], [-3.367, 3.403, -11.808], [-5.943, 4.675, -11.829], [-0.81, 8.542, -11.89], [-4.664, 7.252, -11.903], [0.472, 4.682, -11.879], [-0.818, 2.118, -11.808], [-3.361, 9.83, -11.867], [1.764, 7.265, -11.868], [-5.304, 5.97, -10.906], [-2.732, 4.683, -10.846], [-1.459, 7.254, -10.948], [-0.162, 9.81, -10.856], [-2.725, 11.095, -10.821], [-4.018, 8.546, -10.927], [-0.165, 3.41, -10.867], [1.123, 5.962, -10.907], [2.391, 8.539, -10.796], [0.461, 7.857, -10.263], [0.48, 1.498, -10.155], [-2.055, 2.8, -10.002], [-4.648, 4.051, -10.144], [1.775, 4.06, -10.199], [-3.389, 6.638, -10.273], [-0.794, 5.349, -10.184], [-2.107, 9.14, -10.24], [3.033, 6.605, -10.212], [-5.272, 5.968, -8.771], [-1.54, 7.123, -8.817], [-2.834, 4.858, -8.67], [-3.395, 11.404, -8.431], [-4.049, 8.476, -8.743], [1.097, 6.017, -8.731], [0.011, 9.526, -8.752], [-0.013, 3.536, -8.715], [1.981, 8.12, -8.035], [-1.897, 2.665, -7.339], [-1.548, 10.501, -7.358], [-5.597, 6.309, -6.496], [-1.617, 8.132, -6.771], [0.534, 7.697, -6.055], [-3.658, 3.83, -6.158], [-3.876, 7.916, -6.327], [-8.272, 3.894, -6.096], [0.09, 3.8, -6.201], [0.0, 9.616, -4.76], [-3.846, 5.77, -4.76], [-3.846, 9.616, -4.76], [0.0, 1.923, -4.76], [0.0, 5.77, -4.76], [1.923, 5.77, -3.4], [-1.923, 1.923, -3.4], [-1.923, 5.77, -3.4], [-1.923, 9.616, -3.4], [-5.77, 5.77, -3.4], [1.923, 7.693, -2.04], [-1.923, 3.846, -2.04], [-1.923, 7.693, -2.04], [-5.77, 3.846, -2.04], [-5.77, 7.693, -2.04], [-3.846, 7.693, -0.68], [-7.693, 3.846, -0.68], [0.0, 3.846, -0.68], [0.0, 7.693, -0.68], [-3.846, 3.846, -0.68], [-3.846, 9.616, 0.68], [0.0, 1.923, 0.68], [0.0, 5.77, 0.68], [0.0, 9.616, 0.68], [-3.846, 5.77, 0.68], [-1.923, 5.77, 2.04], [-1.923, 9.616, 2.04], [-5.77, 5.77, 2.04], [1.923, 5.77, 2.04], [-1.923, 1.923, 2.04], [-1.923, 7.693, 3.4], [-5.77, 3.846, 3.4], [-5.77, 7.693, 3.4], [1.923, 7.693, 3.4], [-1.923, 3.846, 3.4], [0.0, 3.846, 4.76], [0.0, 7.693, 4.76], [-3.846, 3.846, 4.76], [-3.846, 7.693, 4.76], [-3.846, 11.539, 4.76], [-0.104, 5.749, 6.13], [-0.012, 9.68, 6.141], [-3.873, 5.758, 6.132], [-3.828, 9.626, 6.105], [-0.065, 1.907, 6.121], [-1.944, 10.392, 7.322], [-5.816, 5.155, 7.35], [1.917, 5.726, 7.383], [-1.966, 2.019, 7.576], [-2.012, 5.794, 7.63], [1.807, 7.633, 8.756], [-1.687, 3.547, 9.47], [-2.723, 7.236, 9.496], [-4.079, 4.729, 9.503], [-5.384, 8.522, 9.512], [-0.298, 6.047, 9.541], [-3.778, 11.077, 9.558], [-6.496, 5.93, 9.528], [-1.48, 9.833, 9.573], [0.362, 4.081, 10.943], [-0.867, 1.524, 11.026], [-4.719, 6.642, 11.018], [-3.461, 9.196, 11.008], [1.677, 6.676, 11.033], [-0.915, 7.918, 11.048], [-2.178, 5.356, 11.116], [-3.456, 2.834, 11.054], [-5.999, 4.077, 11.113], [1.027, 8.59, 11.656], [-1.528, 3.431, 11.701], [-0.243, 6.009, 11.705], [-4.098, 11.138, 11.706], [2.298, 4.734, 11.692], [-6.666, 6.014, 11.713], [-2.812, 7.288, 11.73], [-4.087, 4.723, 11.735], [-1.524, 9.848, 11.745], [-2.169, 2.153, 12.679], [-0.883, 4.72, 12.692], [1.664, 3.453, 12.68], [0.4, 7.3, 12.671], [-4.745, 9.854, 12.682], [0.384, 0.885, 12.698], [-2.171, 8.566, 12.708], [-3.454, 6.009, 12.721], [-4.723, 3.438, 12.726], [-0.248, 2.808, 13.332], [1.026, 5.362, 13.336], [2.31, 7.936, 13.335], [-4.107, 7.933, 13.34], [-1.521, 6.652, 13.36], [-2.808, 4.076, 13.364], [-5.379, 5.385, 13.354], [-2.825, 10.486, 13.357], [-0.244, 9.21, 13.351], [-6.024, 7.294, 14.964], [-3.457, 6.012, 14.976], [-0.892, 4.732, 14.969], [-7.309, 4.727, 14.97], [-4.741, 3.448, 14.975], [-2.177, 2.162, 14.968], [-4.74, 9.861, 14.967], [-2.176, 8.576, 14.971], [0.391, 7.292, 14.967], [-5.384, 5.371, 15.617], [-2.817, 4.088, 15.621], [-0.253, 2.807, 15.61], [-2.82, 10.5, 15.617], [-0.254, 9.217, 15.618], [2.312, 7.935, 15.613], [-4.102, 7.937, 15.614], [-1.533, 6.653, 15.62], [1.029, 5.372, 15.612], [-4.743, 6.656, 16.633], [-2.176, 5.371, 16.636], [0.386, 4.09, 16.629], [-6.026, 4.09, 16.633], [-3.46, 2.806, 16.634], [-0.895, 1.526, 16.63], [-3.461, 9.218, 16.632], [-0.894, 7.936, 16.634], [1.67, 6.653, 16.631], [-4.102, 4.731, 17.258], [-1.536, 3.448, 17.253], [-6.666, 6.014, 17.255], [-1.538, 9.858, 17.256], [1.028, 8.576, 17.252], [-4.101, 11.143, 17.258], [-2.82, 7.297, 17.256], [-0.254, 6.014, 17.254], [-5.384, 8.577, 17.255], [-4.742, 6.658, 18.903], [-2.179, 5.375, 18.902], [0.385, 4.09, 18.898], [-6.03, 4.089, 18.903], [-3.465, 2.807, 18.903], [-0.897, 1.523, 18.905], [-3.462, 9.22, 18.906], [-0.898, 7.939, 18.907], [1.67, 6.657, 18.904], [-4.105, 4.732, 19.523], [-1.541, 3.448, 19.518], [-6.668, 6.011, 19.524], [-1.542, 9.861, 19.529], [1.026, 8.578, 19.527], [-4.103, 11.142, 19.532], [-2.82, 7.299, 19.527], [-0.255, 6.017, 19.523], [-5.384, 8.581, 19.525], [-3.463, 6.015, 20.541], [-0.898, 4.733, 20.535], [-6.027, 7.296, 20.54], [-4.747, 3.45, 20.542], [-2.182, 2.166, 20.541], [-7.309, 4.729, 20.551], [-2.18, 8.581, 20.551], [0.385, 7.298, 20.546], [-4.744, 9.862, 20.551], [-2.825, 4.087, 21.178], [-0.259, 2.806, 21.181], [-5.388, 5.37, 21.183], [-0.256, 9.222, 21.196], [2.306, 7.936, 21.198], [-2.823, 10.5, 21.201], [-1.538, 6.661, 21.186], [1.026, 5.374, 21.18], [-4.102, 7.943, 21.188]]}}, {"contact_face": "(001)", "contact_strains_percent": [6.0, -1.3], "area_angstrom2": 59.2, "formula": "B42Cr45Si72", "electron_barrier_eV": 0.7, "hole_barrier_eV": 0.42, "interface_energy_J_per_m2": 1.66, "rough_electron_barriers_at_the_semiconductors_upper_and_lower_faces_from_the_field_in_its_middle_eV": [0.75, 0.65], "k_mesh": [4, 4, 1], "largest_force_eV_per_angstrom": 0.117, "relaxation_settled": true, "thickest_mixed_layer_angstrom": 0.0, "contact_atoms": 87, "contact_atoms_over_3.6_angstrom_from_the_semiconductors": 47, "structure_from_the_learned_potential": {"lattice_angstrom": [[-7.693, 0.0, 0.0], [-3.846, -7.693, 0.0], [4.063, 3.064, 36.284]], "species": ["B", "B", "Cr", "Cr", "Cr", "Cr", "B", "B", "Cr", "B", "Cr", "Cr", "Cr", "Cr", "Cr", "B", "B", "B", "B", "B", "Cr", "Cr", "B", "B", "B", "B", "Cr", "Cr", "Cr", "Si", "Si", "Si", "Si", "Si", "Si", "Si", "Si", "Si", "Si", "Si", "Si", "Si", "Si", "Si", "Si", "Si", "Si", "Si", "Si", "Si", "Si", "Si", "Si", "Si", "Si", "Si", "Si", "Si", "Si", "Si", "Si", "Si", "Si", "Si", "Si", "Si", "Si", "Si", "Si", "Si", "Si", "Si", "Si", "Si", "Si", "Si", "Si", "Si", "Si", "Si", "Si", "Si", "Si", "Si", "Si", "Si", "Si", "Si", "Si", "Si", "Si", "Si", "Si", "Si", "Si", "Si", "Si", "Si", "Si", "Si", "Si", "Cr", "Cr", "B", "B", "B", "Cr", "Cr", "Cr", "B", "B", "B", "B", "B", "Cr", "Cr", "Cr", "Cr", "Cr", "B", "B", "Cr", "Cr", "B", "B", "B", "Cr", "Cr", "Cr", "B", "B", "B", "B", "B", "Cr", "Cr", "Cr", "Cr", "Cr", "B", "B", "B", "B", "B", "Cr", "Cr", "Cr", "Cr", "Cr", "B", "B", "B", "B", "B", "Cr", "Cr", "Cr", "Cr", "Cr"], "cartesian_positions_angstrom": [[-10.012, -6.904, -15.314], [-2.319, -0.775, -15.313], [-3.925, -2.306, -15.303], [-3.925, -5.371, -15.304], [-7.775, -0.761, -15.305], [-7.775, -6.917, -15.305], [-6.174, -2.294, -15.304], [-6.174, -5.385, -15.304], [-7.779, -3.839, -15.274], [-2.309, -3.84, -15.265], [-5.558, -3.838, -13.941], [-5.557, -6.95, -13.938], [-5.556, -0.729, -13.938], [-9.406, -5.404, -13.883], [-1.714, -2.275, -13.882], [-11.036, -6.93, -13.856], [-3.342, -0.748, -13.854], [-7.217, -5.376, -13.83], [-7.218, -2.301, -13.83], [-3.332, -3.839, -13.816], [-3.989, -5.438, -12.488], [-3.99, -2.24, -12.486], [-6.148, -2.27, -12.48], [-6.146, -5.406, -12.481], [-2.305, -0.822, -12.437], [-9.998, -6.858, -12.44], [-7.728, -6.918, -12.402], [-7.728, -0.757, -12.404], [-7.644, -3.838, -12.224], [-2.268, -3.839, -11.918], [-5.437, -3.838, -11.349], [-5.472, -6.983, -11.288], [-5.475, -0.692, -11.287], [-7.75, -5.526, -10.391], [-7.74, -2.15, -10.391], [-3.755, -5.115, -10.085], [-3.754, -2.555, -10.085], [-5.801, -5.735, -8.92], [-5.797, -1.947, -8.915], [-1.852, -1.971, -8.825], [-9.55, -5.713, -8.825], [-5.779, -7.678, -7.549], [-5.779, -0.004, -7.546], [-5.795, -3.844, -7.465], [-9.566, -3.842, -7.414], [-7.699, 0.005, -6.155], [-3.852, -0.004, -6.155], [-7.669, -3.846, -6.073], [-3.847, -3.846, -6.125], [-3.846, -5.77, -4.76], [-7.693, -5.77, -4.76], [-7.693, -1.923, -4.76], [-3.846, -1.923, -4.76], [-5.77, -1.923, -3.4], [-1.923, -1.923, -3.4], [-5.77, -5.77, -3.4], [-9.616, -5.77, -3.4], [-5.77, 0.0, -2.04], [-1.923, 0.0, -2.04], [-5.77, -3.846, -2.04], [-9.616, -3.846, -2.04], [-3.846, -3.846, -0.68], [-7.693, -3.846, -0.68], [0.0, 0.0, -0.68], [-3.846, 0.0, -0.68], [-3.846, -1.923, 0.68], [-7.693, -1.923, 0.68], [-3.846, -5.77, 0.68], [-7.693, -5.77, 0.68], [-9.616, -5.77, 2.04], [-5.77, -5.77, 2.04], [-5.77, -1.923, 2.04], [-1.923, -1.923, 2.04], [-9.616, -3.846, 3.4], [-5.77, -3.846, 3.4], [-5.77, 0.0, 3.4], [-1.923, 0.0, 3.4], [-3.846, 0.0, 4.76], [0.0, 0.0, 4.76], [-3.846, -3.846, 4.76], [-7.693, -3.846, 4.76], [-7.697, -5.789, 6.132], [-3.846, -5.775, 6.123], [-3.846, -1.92, 6.122], [-7.696, -1.905, 6.132], [-5.763, -1.881, 7.484], [-5.764, -5.822, 7.484], [-9.626, -5.811, 7.503], [-1.933, -1.889, 7.501], [-5.898, -3.852, 8.764], [-9.591, -3.85, 8.8], [-9.54, -7.695, 8.939], [-1.849, -0.009, 8.939], [-3.916, -3.848, 10.02], [-7.736, -3.851, 10.326], [-7.589, -0.269, 10.376], [-7.588, -7.43, 10.378], [-5.184, -2.189, 11.239], [-5.185, -5.511, 11.241], [-9.726, -5.418, 11.913], [-2.033, -2.287, 11.913], [-7.42, -2.251, 12.187], [-7.421, -5.448, 12.186], [-5.93, -3.851, 12.367], [-5.939, -7.019, 12.405], [-5.939, -0.686, 12.406], [-3.772, -3.852, 12.425], [-3.763, -0.745, 12.503], [-3.763, -6.958, 12.503], [-7.008, -3.851, 13.724], [-3.114, -2.314, 13.797], [-3.115, -5.389, 13.797], [-6.982, -0.797, 13.802], [-6.982, -6.906, 13.801], [-9.183, -3.853, 13.848], [-1.49, -0.755, 13.857], [-9.182, -6.95, 13.857], [-5.342, -5.387, 13.871], [-5.341, -2.319, 13.871], [-2.092, -2.32, 15.234], [-9.786, -5.385, 15.234], [-7.566, -5.379, 15.221], [-7.565, -2.322, 15.222], [-5.968, -3.852, 15.237], [-5.95, -0.778, 15.26], [-5.95, -6.927, 15.259], [-3.712, -3.85, 15.25], [-3.709, -0.774, 15.275], [-3.708, -6.931, 15.275], [-6.978, -6.925, 16.685], [-3.126, -5.389, 16.679], [-6.979, -3.851, 16.675], [-3.125, -2.315, 16.679], [-6.977, -0.779, 16.686], [-9.206, -6.927, 16.686], [-5.362, -5.385, 16.678], [-9.209, -3.851, 16.679], [-5.361, -2.316, 16.68], [-1.514, -0.778, 16.686], [-5.945, -6.929, 18.116], [-9.789, -5.392, 18.114], [-5.947, -3.849, 18.112], [-2.098, -2.314, 18.115], [-5.944, -0.776, 18.119], [-3.712, -6.931, 18.121], [-7.559, -5.388, 18.111], [-3.713, -3.85, 18.113], [-7.56, -2.311, 18.114], [-3.712, -0.775, 18.124], [-6.979, -6.929, 19.55], [-3.132, -5.394, 19.544], [-6.978, -3.847, 19.544], [-3.132, -2.312, 19.55], [-6.969, -0.775, 19.561], [-9.207, -6.937, 19.554], [-5.362, -5.388, 19.544], [-9.208, -3.852, 19.544], [-5.361, -2.305, 19.552], [-1.515, -0.774, 19.555]]}, "structure_relaxed_in_r2scan": {"lattice_angstrom": [[-7.693, 0.0, 0.0], [-3.846, -7.693, 0.0], [4.091, 3.067, 36.283]], "species": ["B", "B", "Cr", "Cr", "Cr", "Cr", "B", "B", "Cr", "B", "Cr", "Cr", "Cr", "Cr", "Cr", "B", "B", "B", "B", "B", "Cr", "Cr", "B", "B", "B", "B", "Cr", "Cr", "Cr", "Si", "Si", "Si", "Si", "Si", "Si", "Si", "Si", "Si", "Si", "Si", "Si", "Si", "Si", "Si", "Si", "Si", "Si", "Si", "Si", "Si", "Si", "Si", "Si", "Si", "Si", "Si", "Si", "Si", "Si", "Si", "Si", "Si", "Si", "Si", "Si", "Si", "Si", "Si", "Si", "Si", "Si", "Si", "Si", "Si", "Si", "Si", "Si", "Si", "Si", "Si", "Si", "Si", "Si", "Si", "Si", "Si", "Si", "Si", "Si", "Si", "Si", "Si", "Si", "Si", "Si", "Si", "Si", "Si", "Si", "Si", "Si", "Cr", "Cr", "B", "B", "B", "Cr", "Cr", "Cr", "B", "B", "B", "B", "B", "Cr", "Cr", "Cr", "Cr", "Cr", "B", "B", "Cr", "Cr", "B", "B", "B", "Cr", "Cr", "Cr", "B", "B", "B", "B", "B", "Cr", "Cr", "Cr", "Cr", "Cr", "B", "B", "B", "B", "B", "Cr", "Cr", "Cr", "Cr", "Cr", "B", "B", "B", "B", "B", "Cr", "Cr", "Cr", "Cr", "Cr"], "cartesian_positions_angstrom": [[-10.039, -6.902, -15.318], [-2.346, -0.787, -15.322], [-3.947, -2.315, -15.296], [-3.949, -5.372, -15.298], [-7.793, -0.767, -15.308], [-7.791, -6.915, -15.309], [-6.207, -2.304, -15.318], [-6.208, -5.382, -15.319], [-7.795, -3.841, -15.28], [-2.33, -3.846, -15.266], [-5.574, -3.842, -13.983], [-5.588, -6.93, -13.979], [-5.589, -0.749, -13.974], [-9.438, -5.417, -13.902], [-1.744, -2.268, -13.907], [-11.065, -6.935, -13.852], [-3.372, -0.748, -13.855], [-7.243, -5.367, -13.834], [-7.243, -2.312, -13.832], [-3.34, -3.841, -13.808], [-4.017, -5.426, -12.489], [-4.017, -2.258, -12.491], [-6.162, -2.274, -12.492], [-6.163, -5.413, -12.491], [-2.323, -0.828, -12.462], [-10.013, -6.864, -12.461], [-7.758, -6.917, -12.413], [-7.76, -0.77, -12.408], [-7.653, -3.844, -12.228], [-2.276, -3.842, -11.906], [-5.444, -3.844, -11.38], [-5.499, -7.004, -11.324], [-5.497, -0.686, -11.322], [-7.719, -5.55, -10.38], [-7.725, -2.133, -10.38], [-3.71, -5.095, -10.077], [-3.713, -2.59, -10.077], [-5.778, -5.727, -8.904], [-5.782, -1.96, -8.905], [-1.837, -1.956, -8.81], [-9.525, -5.731, -8.811], [-5.771, -7.67, -7.532], [-5.77, -0.019, -7.532], [-5.767, -3.843, -7.454], [-9.548, -3.845, -7.413], [-7.694, 0.008, -6.147], [-3.848, -0.007, -6.147], [-7.652, -3.846, -6.071], [-3.828, -3.846, -6.117], [-3.846, -5.77, -4.76], [-7.693, -5.77, -4.76], [-7.693, -1.923, -4.76], [-3.846, -1.923, -4.76], [-5.77, -1.923, -3.4], [-1.923, -1.923, -3.4], [-5.77, -5.77, -3.4], [-9.616, -5.77, -3.4], [-5.77, 0.0, -2.04], [-1.923, 0.0, -2.04], [-5.77, -3.846, -2.04], [-9.616, -3.846, -2.04], [-3.846, -3.846, -0.68], [-7.693, -3.846, -0.68], [0.0, 0.0, -0.68], [-3.846, 0.0, -0.68], [-3.846, -1.923, 0.68], [-7.693, -1.923, 0.68], [-3.846, -5.77, 0.68], [-7.693, -5.77, 0.68], [-9.616, -5.77, 2.04], [-5.77, -5.77, 2.04], [-5.77, -1.923, 2.04], [-1.923, -1.923, 2.04], [-9.616, -3.846, 3.4], [-5.77, -3.846, 3.4], [-5.77, 0.0, 3.4], [-1.923, 0.0, 3.4], [-3.846, 0.0, 4.76], [0.0, 0.0, 4.76], [-3.846, -3.846, 4.76], [-7.693, -3.846, 4.76], [-7.699, -5.791, 6.125], [-3.848, -5.772, 6.12], [-3.848, -1.922, 6.12], [-7.698, -1.903, 6.125], [-5.768, -1.879, 7.478], [-5.77, -5.818, 7.477], [-9.628, -5.809, 7.496], [-1.935, -1.886, 7.495], [-5.938, -3.848, 8.749], [-9.602, -3.848, 8.796], [-9.537, -7.692, 8.94], [-1.845, -0.005, 8.941], [-3.936, -3.852, 10.003], [-7.743, -3.851, 10.317], [-7.576, -0.274, 10.362], [-7.577, -7.426, 10.362], [-5.175, -2.183, 11.264], [-5.176, -5.523, 11.259], [-9.7, -5.442, 11.948], [-2.008, -2.261, 11.949], [-7.406, -2.264, 12.196], [-7.406, -5.439, 12.194], [-5.918, -3.853, 12.385], [-5.943, -7.023, 12.417], [-5.943, -0.682, 12.418], [-3.756, -3.851, 12.429], [-3.763, -0.745, 12.522], [-3.763, -6.956, 12.52], [-6.992, -3.852, 13.739], [-3.103, -2.318, 13.798], [-3.104, -5.382, 13.798], [-6.985, -0.8, 13.803], [-6.982, -6.898, 13.805], [-9.187, -3.85, 13.88], [-1.492, -0.748, 13.893], [-9.182, -6.951, 13.888], [-5.337, -5.382, 13.909], [-5.337, -2.314, 13.911], [-2.088, -2.328, 15.245], [-9.781, -5.38, 15.246], [-7.549, -5.379, 15.234], [-7.548, -2.324, 15.225], [-5.965, -3.853, 15.254], [-5.954, -0.775, 15.268], [-5.954, -6.931, 15.268], [-3.71, -3.851, 15.254], [-3.703, -0.792, 15.278], [-3.7, -6.922, 15.272], [-6.971, -6.924, 16.692], [-3.117, -5.383, 16.682], [-6.971, -3.848, 16.683], [-3.115, -2.318, 16.684], [-6.973, -0.774, 16.693], [-9.2, -6.926, 16.686], [-5.356, -5.39, 16.682], [-9.2, -3.852, 16.682], [-5.354, -2.309, 16.687], [-1.511, -0.773, 16.684], [-5.937, -6.928, 18.116], [-9.787, -5.388, 18.114], [-5.939, -3.849, 18.115], [-2.092, -2.318, 18.113], [-5.943, -0.775, 18.121], [-3.71, -6.93, 18.119], [-7.555, -5.388, 18.116], [-3.712, -3.852, 18.111], [-7.557, -2.318, 18.118], [-3.708, -0.784, 18.111], [-6.976, -6.931, 19.542], [-3.129, -5.395, 19.541], [-6.972, -3.842, 19.544], [-3.128, -2.312, 19.54], [-6.958, -0.773, 19.56], [-9.203, -6.937, 19.55], [-5.361, -5.387, 19.555], [-9.203, -3.853, 19.55], [-5.356, -2.299, 19.555], [-1.508, -0.774, 19.545]]}}], "notes_on_the_results": {"notes": ["the search could add or remove atoms at the chemical potentials given, as if from a reservoir, and the interface energy includes what that gained; had the two crystals been their only source, with pure elements left over, the same cells would give 1.98 J/m², or less if those elements reacted in turn"]}, "run_times": ["structure search with the learned potential PET-MAD, 8 runs (119 to 266 atoms): 861 to 1,527 s each on 16 vCPUs (AMD EPYC).", "r²SCAN relaxation in our DFT code, 3 runs (159 to 266 atoms): 96 to 501 s each on 16 vCPUs (AMD EPYC).", "r²SCAN single point in our DFT code (266 atoms): 1,791 s on 16 vCPUs (AMD EPYC).", "r²SCAN single point in our DFT code, 2 runs (159 to 221 atoms): 148 to 432 s each on 16 vCPUs (AMD EPYC)."]}